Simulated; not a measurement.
{"formula": "CuInSeS", "space_group": "Cc", "property": "point defect", "of": {"defect": "Se vacancy"}, "method": {"name": "HSE06 supercell at one k-point, with the atoms held where r²SCAN left them after a search in PBEsol, and corrected for its size", "program": "VASP 6.6.1, with our DFT code for the band gap and the permittivities, and pydefect 0.10.1 for the correction", "known_error": "Seven anion vacancies' levels were 0.5 eV from measured ones on average."}, "notes": ["Charges from +2 to −2 were calculated, in a supercell of 48 atoms whose images lie 10.6 Å apart. There, at one mean-value k-point, away from Γ, VASP relaxed 13 defect structures with PBEsol, and then, with r²SCAN, the best at each charge that the defect held. A relaxation stops, often at its first step in the second functional, once it is predicted to gain under 4 meV more in the first or 8 meV in the second, and that gain is counted. One that runs out of steps may have up to 50 meV left. The size correction (after Kumagai and Oba) uses a static permittivity of 11.5 to 12.0 by axis, from our DFT code's perturbation theory with r²SCAN. That functional gives this crystal a direct gap of only 0.25 eV, so the permittivity is a rough one, from a coarse k-mesh that avoids the points of high symmetry.", "VASP then ran HSE06 on one of the defect's structures and on the perfect cell, with the atoms held. Those are the states that were stable in r²SCAN or might become so, and the hybrid hasn't tested any other charge. The valence-band top is the perfect cell's highest level, moved by r²SCAN's step from its k-point to the true top, and the gap of 1.0 eV is HSE06's by our DFT code.", "The remaining notes are on the crystal's structure and ground state.", "r²SCAN puts Cu's and Ag's filled d levels too high, so such a compound's gap is typically 0.6 to 1.1 eV too narrow, and can close."], "structure": {"cell": {"a": 8.006, "b": 8.007, "c": 6.958, "beta": 125.06}, "sites": [["Cu", "4a", 0, 0.1088, 0], ["In", "4a", 0.0193, 0.3709, 0.4992], ["Se", "4a", 0.3713, 0.1419, 0.2489], ["S", "4a", 0.401, 0.3873, 0.7497]], "relaxed_in": "r²SCAN", "starting_structure": "a calculated one from the Open Quantum Materials Database"}, "values": {"host_band_gap_eV": 1.0, "stable_charges": [0], "transition_levels": []}, "ground_state": {"method": "r²SCAN", "program": "our DFT code", "energy_above_hull_meV_per_atom": 2, "magnetic_order": "none"}, "notes_on_the_results": {"notes": ["The defect is neutral at every Fermi level, with no level found in the gap. No positive state was found to be stable in the gap. No negative state was found to be stable in the gap.", "Counting from the valence-band top, the study from r²SCAN's energies, in the same gap, has no level in the gap.", "At a charge of 0, its 2 nearest Cu (at first 2.45 Å away) move about 0.5 Å outwards, and its 2 nearest In (at first 2.60 Å away) move about 0.45 Å inwards."]}, "run_times": {"this_property": ["Our DFT code, r²SCAN single point (8 atoms, 60 k-points): 11 s on 4 vCPUs (AMD EPYC).", "Our DFT code, HSE06 single point with band energies (8 atoms, 75 k-points, bands at 1 k-point): 77 s on 16 vCPUs (AMD EPYC).", "Our DFT code, r²SCAN single point with band energies (8 atoms, 5×5×5 k-mesh, bands at 4 k-points): 16 s on 4 vCPUs (AMD EPYC).", "Our DFT code, r²SCAN DFPT permittivity and Born charges with their ground state (8 atoms, 48 k-points): 2.9 min on 16 vCPUs (AMD EPYC).", "Our DFT code, r²SCAN DFPT Γ-point phonons with their ground state (8 atoms, 48 k-points): 13 min on 16 vCPUs (AMD EPYC).", "pydefect, finite-size charge corrections, 11 runs: 2 to 3 s each on 4 vCPUs, summing to 25 s.", "Its runs, timed or not, include those on the perfect crystal, and the semilocal search for the defect's structures."]}}